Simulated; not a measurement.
{"series": "Core levels after a step on amorphous SiO₂ with 4.1 OH per nm²: first ZrL₄ binds at O–H and loses L as HL; then the grafted group loses L as HL to another O–H; and in this step the grafted group loses L as HL to another O–H", "what_changes": "the ligand L", "about": "These values are gathered from the members' own records, and the series may have further members that aren't given here. A pair of members is compared in the methods that have both. The methods disagree on it if two put it in opposite orders, each by more than any stated margin, and it's otherwise too close to tell if one is within that margin. Signs are counted likewise. A percentage is null where the mean size is within the margin. Agreement between methods doesn't show that they're right.", "quantities": [{"quantity": "Zr 3d5/2 binding energy from the clean face's vacuum level, in eV", "methods_and_checks": ["Plane-wave PAW DFT in VASP 6.6.1, as the difference of total energies with and without a core hole, corrected on a surface for the hole's periodic images. Each functional takes the same structure, which r²SCAN+rVV10 in our DFT code relaxed, mostly from a learned potential's proposal. Each element's binding energies are tied to one measured line, so the functionals' agreement on their size shows little, and it's their changes between members that test them. The runs have a frozen core, and on our test molecules r²SCAN's 2p shifts of Al, Si, P and S were on average 6 to 7% larger than all-electron PySCF's, by up to 0.6 eV, and some metals' were off by as large a share or more. A small shift whose initial- and final-state parts nearly cancel can be off by a larger one. A member with unlike atoms of an element gives the sort that its note names. Unless the quantity names an element, that atom can be of another element from one member to the next, as the one that binds comes first. Outside metals each face has its own zero, its vacuum level, so a change of binding energy between faces includes that of their potentials, and spectra wouldn't show it as it stands. Members can differ in their site and coverage, and their own records have the known errors."], "members": [{"member": "Cl", "note": "3d5/2 of Zr in ClZr, bonded to Cl, and to 3 O of the surface; its sort is unchecked against measurements", "r²SCAN": 188.5, "HSE06": 188.57, "PBEsol": 188.11}, {"member": "NMe₂", "note": "3d5/2 of Zr in C2H6NZr, bonded to N, and to 4 O of the surface; its sort is unchecked against measurements", "r²SCAN": 187.74, "HSE06": 187.78, "PBEsol": 187.39}], "agreement": {"margin": 0.1, "all methods": {"on_each_member's_sign": {"agree": 2, "disagree": 0}, "on_each_pair's_order": {"agree": 1, "disagree": 0}}, "HSE06 against r²SCAN": {"on_each_member's_sign": {"agree": 2, "disagree": 0}, "on_each_pair's_order": {"agree": 1, "disagree": 0}, "mean_difference": 0.055, "mean_absolute_difference_as_percent_of_the_mean_size": 0.0, "mean_absolute_difference_in_changes_between_members_as_percent_of_their_mean_size": 3.9}, "PBEsol against r²SCAN": {"on_each_member's_sign": {"agree": 2, "disagree": 0}, "on_each_pair's_order": {"agree": 1, "disagree": 0}, "mean_difference": -0.37, "mean_absolute_difference_as_percent_of_the_mean_size": 0.2, "mean_absolute_difference_in_changes_between_members_as_percent_of_their_mean_size": 5.3}}}, {"quantity": "shift from the substrate's own line, of a surface atom that the species has changed, in eV", "methods_and_checks": ["Plane-wave PAW DFT in VASP 6.6.1, as the difference of total energies with and without a core hole, corrected on a surface for the hole's periodic images. Each functional takes the same structure, which r²SCAN+rVV10 in our DFT code relaxed, mostly from a learned potential's proposal. Each element's binding energies are tied to one measured line, so the functionals' agreement on their size shows little, and it's their changes between members that test them. The runs have a frozen core, and on our test molecules r²SCAN's 2p shifts of Al, Si, P and S were on average 6 to 7% larger than all-electron PySCF's, by up to 0.6 eV, and some metals' were off by as large a share or more. A small shift whose initial- and final-state parts nearly cancel can be off by a larger one. A member with unlike atoms of an element gives the sort that its note names. Unless the quantity names an element, that atom can be of another element from one member to the next, as the one that binds comes first. Outside metals each face has its own zero, its vacuum level, so a change of binding energy between faces includes that of their potentials, and spectra wouldn't show it as it stands. Members can differ in their site and coverage, and their own records have the known errors."], "members": [{"member": "Cl", "note": "1s of surface O bonded to Si, and to Zr of the species; its sort is unchecked against measurements", "r²SCAN": -0.91, "HSE06": -0.86, "PBEsol": -0.84}, {"member": "NMe₂", "note": "1s of surface O bonded to Si, and to Zr of the species; its sort is unchecked against measurements", "r²SCAN": -1.33, "HSE06": -1.28, "PBEsol": -1.2}], "agreement": {"margin": 0.1, "all methods": {"on_each_member's_sign": {"agree": 2, "disagree": 0}, "on_each_pair's_order": {"agree": 1, "disagree": 0}}, "HSE06 against r²SCAN": {"on_each_member's_sign": {"agree": 2, "disagree": 0}, "on_each_pair's_order": {"agree": 1, "disagree": 0}, "mean_difference": 0.05, "mean_absolute_difference_as_percent_of_the_mean_size": 4.5, "mean_absolute_difference_in_changes_between_members_as_percent_of_their_mean_size": 0.0}, "PBEsol against r²SCAN": {"on_each_member's_sign": {"agree": 2, "disagree": 0}, "on_each_pair's_order": {"agree": 1, "disagree": 0}, "mean_difference": 0.1, "mean_absolute_difference_as_percent_of_the_mean_size": 8.9, "mean_absolute_difference_in_changes_between_members_as_percent_of_their_mean_size": 14.3}}}]}